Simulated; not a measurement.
{"formula": "WMoSeS3", "space_group": "P3m1", "property": "quasiparticle band gap", "method": {"name": "G₀W₀ from r²SCAN, without phonons or spin–orbit coupling, but for the values that name the coupling", "program": "dft", "known_error": "In our tests on nine chalcogenides, nitrides and silicides of early transition metals, G₀W₀ from r²SCAN missed the measured gap by 0.15 eV on average, and was usually too wide."}, "notes": ["For the gap with spin–orbit coupling, each band edge is moved as the coupling moves it in r²SCAN.", "The DFT code gives the quasiparticle levels, and our own scripts extrapolate them in plane waves and k-points and interpolate them onto a denser mesh of k-points."], "structure": {"cell": {"a": 3.201, "c": 25.276}, "sites": [["W", "1a", 0, 0, 0], ["W", "1b", "1/3", "2/3", 0.2461], ["Mo", "1a", 0, 0, 0.4917], ["Mo", "1b", "1/3", "2/3", 0.7455], ["Se", "1a", 0, 0, 0.6784], ["Se", "1a", 0, 0, 0.8125], ["S", "1a", 0, 0, 0.1847], ["S", "1a", 0, 0, 0.3075], ["S", "1b", "1/3", "2/3", 0.0614], ["S", "1b", "1/3", "2/3", 0.4305], ["S", "1b", "1/3", "2/3", 0.5529], ["S", "1b", "1/3", "2/3", 0.9386]], "relaxed_in": "r²SCAN+rVV10", "starting_structure": "a calculated one from the Alexandria database"}, "values": {"band_gap_eV": 1.24, "gap_type": "indirect", "valence_top_at": "Γ", "conduction_bottom_at": "H", "least_direct_gap_eV": 1.34, "least_direct_gap_at": "K", "numerical_error_eV": 0.08, "quasiparticle_weight_at_valence_top": 0.76, "quasiparticle_weight_at_conduction_bottom": 0.74, "gap_between_the_same_states_in_r²SCAN_eV": 0.78, "gap_between_the_same_states_with_bare_exchange_eV": 5.6, "band_gap_with_spin_orbit_eV": 1.22, "gap_type_with_spin_orbit": "indirect, but nearly direct", "least_direct_gap_with_spin_orbit_eV": 1.25}, "ground_state": {"method": "r²SCAN+rVV10", "program": "dft", "energy_above_hull_meV_per_atom": 10, "band_gap_eV": 0.78, "band_gap_with_spin_orbit_eV": 0.76, "magnetic_order": "none"}, "notes_on_the_results": {"notes": ["G₀W₀ starts from r²SCAN without rVV10, whose gap on this structure is 0.78 eV.", "On 49 k-points, with the screening and the empty bands cut off at 100 eV, G₀W₀'s gap is an unconverged 1.28 eV. Extrapolating the mesh, from 27 and 49 points, changes that by +0.01 eV. Extrapolating the basis, by runs with harder PAW files and cutoffs of up to 260 eV on a coarser mesh, and by a remainder that is fitted to higher cutoffs in small cells, changes it by −0.06 eV. An edge lies between the mesh's points, where the correction is interpolated. The numerical error is about ±0.08 eV, mostly from the basis.", "Spin–orbit coupling changes r²SCAN's gap by under 0.02 eV."]}, "run_times": {"this_property": ["G₀W₀@r²SCAN quasiparticle energies with their ground state, 4 runs (12 atoms): from 33 s (9 k-points, 571 bands, 100 eV screening cutoff) to 2.8 min (9 k-points, 1,156 bands, 165 eV screening cutoff) on 4 vCPUs (Intel Xeon), summing to 5.8 min.", "G₀W₀@r²SCAN quasiparticle energies with their ground state, 2 runs (12 atoms): 56 s (49 k-points, 571 bands, 100 eV screening cutoff) and 71 s (9 k-points, 2,212 bands, 260 eV screening cutoff) on 16 vCPUs.", "r²SCAN+rVV10 single point with band energies, 2 runs (12 atoms, 144 k-points): 21 s (bands at 2 k-points) and 22 s (bands at 11 k-points) on 4 vCPUs (Intel Xeon).", "r²SCAN single point, 2 runs (12 atoms): 10 s (49 k-points) and 19 s (225 k-points) on 4 vCPUs (AMD EPYC).", "r²SCAN single point with band energies (12 atoms, 144 k-points, bands at 122 k-points): 15 s on 16 vCPUs (AMD EPYC).", "r²SCAN single point with band energies, 2 runs (12 atoms, 144 k-points): 19 s (bands at 21 k-points) and 24 s (bands at 38 k-points) on 4 vCPUs (AMD EPYC).", "r²SCAN+SOC single point with band energies (12 atoms, 144 k-points, with a search for the band edges over many further k-points): 21 s on 16 vCPUs (AMD EPYC).", "r²SCAN single point with band energies (12 atoms, 144 k-points, bands at 2 k-points): 16 s on 4 vCPUs (Intel Xeon).", "Together these used 75 vCPU-minutes."]}}